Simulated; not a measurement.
{"formula": "CeAc2N3", "space_group": "Cmc2_1", "property": "band gap", "method": {"name": "HSE06, without phonons or spin–orbit coupling", "program": "dft", "known_error": "We have no test on such magnets, and in our tests on 44 magnetic insulators of 3d metals HSE06 missed the measured gap by 0.7 eV on average."}, "notes": ["HSE06's band edges were sought on its k-mesh, at points where the ground state's bands lie at or near their edges, and where its own levels pointed to a narrower gap. So a place that symmetry doesn't fix is usually taken from those bands, and is only rough.", "Spin–orbit coupling, which is left out, splits a partly filled f shell, and may change this gap markedly.", "Coordinates of k are in the reciprocal axes of the conventional cell.", "The remaining notes are on the crystal's structure and ground state.", "r²SCAN leaves the 4f electron of trivalent Ce at the Fermi level, which can make an insulator a metal. A partly filled 4f shell has several states in r²SCAN, and a calculation can end in one that is up to 0.1 eV per atom above the lowest.", "r²SCAN can choose the wrong magnetic order, or give one to a crystal that really has none."], "caution": "The crystal's structure or ground state is in some doubt; see the notes after the results.", "structure": {"cell": {"a": 12.521, "b": 7.184, "c": 6.226}, "sites": [["Ce", "4a", 0, 0.1637, 0], ["Ac", "8b", 0.1636, 0.3284, 0.5009], ["N", "4a", 0, 0.1463, 0.6241], ["N", "8b", 0.1586, 0.3257, 0.0873]], "relaxed_in": "r²SCAN", "starting_structure": "a calculated one from the Alexandria database"}, "values": {"band_gap_eV": 1.07, "gap_type": "indirect", "valence_top_at": "near k = (1, 0.31, 0.04)", "conduction_bottom_at": "Γ", "least_direct_gap_eV": 1.18, "least_direct_gap_at": "Γ", "band_gap_with_spin_orbit_eV": null, "sizes_of_the_largest_moments_within_atomic_spheres_μB": {"Ce": 0.81}}, "ground_state": {"method": "r²SCAN", "program": "dft", "energy_above_hull_meV_per_atom": 47, "band_gap_eV": 0.36, "band_gap_with_spin_orbit_eV": 0.35, "magnetic_order": "antiferromagnetic", "kind_of_order_is_decided_in_this_method": false}, "notes_on_the_results": {"notes": ["HSE06 with spin–orbit coupling isn't set up here for magnets. The change that the coupling makes in r²SCAN would leave a gap of 1.06 eV, but what it does to this partly filled shell there needn't hold in HSE06.", "The remaining notes are on the crystal's structure and ground state.", "The magnetic order is undecided, since the states that were compared may fill their orbitals differently."]}, "run_times": {"this_property": ["HSE06 single point with band energies (12 atoms, 36 k-points, bands at 8 k-points, spin-polarised): 21 min on 32 vCPUs (Intel Xeon)."]}}